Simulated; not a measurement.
{"formula": "AgAlSe2", "space_group": "P-4m2", "property": "Seebeck coefficient against doping and temperature", "of": {"carriers": "electrons"}, "method": {"name": "Boltzmann equation at a constant relaxation time, on r²SCAN's bands with spin–orbit coupling and without rVV10", "program": "The DFT code and BoltzTraP2 26.3.1", "known_error": "In our only tests with gaps over 1 eV in r²SCAN, on three oxides and TiCoSb, whose gaps reach 2.2 eV, it fell short of all 14 measured coefficients, typically by a third."}, "notes": ["BoltzTraP2 interpolated the bands from 193 k-points that symmetry leaves distinct, and misses further points near the edges by about 1 meV.", "Each mass is that of one parabolic band with as many electrons and the same conductivity or Seebeck coefficient.", "The values without an axis are for grains of all orientations side by side.", "While one sign of carrier conducts, the coefficient depends on how the relaxation time changes with energy, and not on its length. The second set of values has scattering in proportion to the density of states, which in doped crystals missed measurements by more, nearly always falling short, and sometimes had the wrong sign.", "The highest power factor is sought among the dopings of 10¹⁷ to 10²¹ per cm³ that give the coefficient the carriers' own sign, and leave the Fermi level within 0.5 eV of the gap.", "Doping only moves the Fermi level in the static crystal's bands, which is crude at 10²¹ per cm³. Phonon drag and polarons are left out, and whether the crystal can be so doped or so heated isn't calculated.", "The remaining notes are on the crystal's structure and ground state.", "r²SCAN+rVV10 puts Cu's and Ag's filled d levels too high, so such a compound's gap is typically 0.6 to 1.1 eV too narrow, and can close."], "caution": "Some of these results are doubtful; see the notes after them.", "structure": {"cell": {"a": 3.921, "c": 6.309}, "sites": [["Ag", "1a", 0, 0, 0], ["Al", "1c", 0.5, 0.5, 0.5], ["Se", "2g", 0, 0.5, 0.2788]], "relaxed_in": "r²SCAN+rVV10", "starting_structure": "a calculated one from the Alexandria database"}, "values": {"net_doping_per_cm3": [1e+18, 1e+19, 1e+20, 1e+21], "seebeck_coefficient_microvolt_per_K": {"300 K": [-266, -102, -27, null], "600 K": [-356, -173, -54, null], "900 K": [-412, -223, -81, null]}, "seebeck_coefficient_with_scattering_by_density_of_states_microvolt_per_K": {"300 K": [-216, -66, -9, null], "600 K": [-301, -123, -19, null], "900 K": [-353, -166, -32, null]}, "seebeck_coefficient_by_axis_microvolt_per_K": {"a": {"300 K": [-265, -102, -27, null], "600 K": [-356, -172, -54, null], "900 K": [-412, -222, -80, null]}, "c": {"300 K": [-267, -103, -28, null], "600 K": [-358, -175, -56, null], "900 K": [-415, -226, -83, null]}}, "conductivity_over_relaxation_time_1e18_per_ohm_m_s": {"300 K": [0.16, 1.5, 11, null], "600 K": [0.15, 1.4, 11, null], "900 K": [0.14, 1.4, 11, null]}, "conductivity_over_relaxation_time_by_axis_1e18_per_ohm_m_s": {"a": {"300 K": [0.18, 1.7, 12, null], "600 K": [0.16, 1.6, 12, null], "900 K": [0.15, 1.5, 12, null]}, "c": {"300 K": [0.13, 1.2, 9.7, null], "600 K": [0.12, 1.2, 9.6, null], "900 K": [0.12, 1.1, 9.3, null]}}, "undoped_seebeck_coefficient_microvolt_per_K": {"900 K": -540}, "undoped_seebeck_coefficient_with_scattering_by_density_of_states_microvolt_per_K": {"900 K": -701}, "undoped_seebeck_coefficient_by_axis_microvolt_per_K": {"a": {"900 K": -528}, "c": {"900 K": -574}}, "undoped_conductivity_over_relaxation_time_1e18_per_ohm_m_s": {"900 K": 0.0026}, "undoped_conductivity_over_relaxation_time_by_axis_1e18_per_ohm_m_s": {"a": {"900 K": 0.0029}, "c": {"900 K": 0.0021}}, "undoped_carriers_of_each_sign_per_cm3": {"900 K": 1.7e+16}, "fermi_level_above_the_conduction_band_bottom_eV": {"300 K": [-0.01, 0.09, 0.39, null], "600 K": [-0.08, 0.07, 0.38, null], "900 K": [-0.18, 0.02, 0.36, null]}, "conductivity_mass_in_electron_masses": {"300 K": [0.17, 0.18, 0.25, null], "600 K": [0.19, 0.2, 0.25, null], "900 K": [0.2, 0.21, 0.26, null]}, "seebeck_mass_in_electron_masses": {"300 K": [0.17, 0.17, 0.2, null], "600 K": [0.17, 0.18, 0.2, null], "900 K": [0.18, 0.18, 0.2, null]}, "highest_power_factor_over_relaxation_time_1e10_W_per_m_K2_s": {"300 K": 1.6, "600 K": 4.5, "900 K": 8.0}, "doping_at_that_power_factor_per_cm3": {"300 K": 6e+18, "600 K": 2e+19, "900 K": 3e+19}, "seebeck_coefficient_at_that_power_factor_microvolt_per_K": {"300 K": -131, "600 K": -136, "900 K": -136}, "gap_of_these_bands_eV": 1.29}, "ground_state": {"method": "r²SCAN+rVV10", "program": "dft", "energy_above_hull_meV_per_atom": 36, "magnetic_order": "none"}, "notes_on_the_results": {"notes": ["The bands have a gap of 1.29 eV, against a gap of 1.35 eV without spin–orbit coupling.", "Within 0.3 eV of their bottom, the conduction bands have minima at Γ (one valley).", "The undoped values hang on the gap, and the coefficient above all on the assumption that electrons and holes have the same relaxation time. At 900 K they hold only for a perfect crystal, since a real one's defects can outnumber so few carriers. At 300 and 600 K the gap is too wide for the sums to give them.", "A null Seebeck coefficient at one doping is where the Fermi level would lie over 0.5 eV beyond the gap, which wasn't calculated.", "The remaining notes are on the crystal's structure and ground state.", "The crystal lies 36 meV per atom above another structure of this formula, a measured one (COD 1509160) in space group I-42d."]}, "run_times": {"this_property": ["r²SCAN single point, 2 runs (4 atoms): 7 s (96 k-points) and 9 s (384 k-points) on 4 vCPUs (AMD EPYC).", "r²SCAN single point with band energies, 2 runs (4 atoms, 96 k-points): 7 s (bands at 3 k-points) and 10 s (bands at 65 k-points) on 4 vCPUs (AMD EPYC).", "r²SCAN+SOC single point with band energies, 3 runs (4 atoms, 96 k-points): from 10 s (bands at 8 k-points) to 18 s (bands at 50 k-points) on 4 vCPUs (AMD EPYC), summing to 45 s.", "r²SCAN+SOC single point with band energies (4 atoms, 96 k-points, bands at 122 k-points): 12 s on 16 vCPUs (AMD EPYC).", "BoltzTraP2, band interpolation and Boltzmann transport (4 atoms, 8 bands, 193 irreducible k-points): 12 s on 4 vCPUs (AMD EPYC).", "BoltzTraP2, band interpolation and search for valleys (4 atoms, 8 bands, 193 irreducible k-points): 12 s on 4 vCPUs (AMD EPYC).", "Together these used 10 vCPU-minutes."]}}